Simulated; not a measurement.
{"formula": "PdTe", "space_group": "P6_3/mmc", "property": "pair of antisites", "of": {"defect": "Pd and Te on each other's sites", "charge": 0}, "method": {"name": "r²SCAN supercell, relaxed in a fixed cell", "program": "dft", "known_error": "It wasn't checked against measurement; in seven tests a larger cell changed it by up to 0.34 eV, and may change it by more where the two atoms aren't neighbours or leave their sites."}, "notes": ["Two nearby atoms of unlike elements, from among Pd and Te, were exchanged in a supercell of 48 atoms that repeats every 10.1 Å, and all atoms were relaxed in the fixed cell.", "The values leave out spin–orbit coupling."], "caution": "The crystal's structure or ground state is in some doubt; see the notes after the results.", "values": {"energy_to_exchange_two_nearby_atoms_eV": 2.77}, "structure": {"cell": {"a": 4.183, "c": 5.739}, "sites": [["Pd", "2a", 0, 0, 0], ["Te", "2c", "1/3", "2/3", 0.25]], "relaxed_in": "r²SCAN", "starting_structure": "a measured one from the Crystallography Open Database"}, "ground_state": {"method": "r²SCAN", "program": "dft", "energy_above_hull_meV_per_atom": 23, "magnetic_order": "none"}, "notes_on_the_results": {"notes": ["The cheapest pair that stays exchanged is Pd–Te (5.04 Å), whose exchange takes 2.77 eV.", "The mean distance to the atoms that were nearest to each site goes from 2.82 to 3.06 Å with Te on Pd's site (2 Pd and 6 Te, which end at 2.62 to 3.29 Å) and from 2.81 to 2.85 Å with Pd on Te's site (6 Pd). The only distance that shortens by 0.4 Å or more, to under 3.6 Å, is Pd–Te, from 3.75 to 2.71 Å. One Te atom moves by 0.8 Å.", "A learned potential (PET-OMat) gave DFT its first guesses, and found no other low minimum by pushing the atoms around this pair, leaving aside any in which it goes back. Also relaxed: Pd–Te (4.94 Å), 0.17 eV higher. Pd–Te (2.81 Å) doesn't count, since on relaxing one of the two atoms goes back to its own site.", "The remaining notes are on the crystal's structure and ground state.", "Learned potentials relaxed some other structures of this formula and put them higher, and DFT didn't calculate them, so one may still be lower."]}, "run_times": {"this_property": ["The learned potential PET-OMat, relaxations of a supercell with an antisite pair, 2 runs (48 atoms): 24 s (1 defect position) and 25 s (2 defect positions) on 16 vCPUs (AMD EPYC).", "r²SCAN relaxation in a fixed cell, 4 runs (48 atoms, 3×3×3 k-mesh): from 86 s (4 steps) to 7.0 min (18 steps) on 16 vCPUs (AMD EPYC), summing to 12 min.", "r²SCAN single point, 7 runs (48 atoms): from 2.2 min (3×3×3 k-mesh, spin-polarised) to 6.3 min (128 k-points) on 16 vCPUs, summing to 24 min.", "r²SCAN single point, 2 runs (4 atoms): 5 s (324 k-points) and 14 s (1,536 k-points) on 4 vCPUs.", "Together these used 9.8 vCPU-hours.", "Its runs, timed or not, include those on the perfect crystal."]}}